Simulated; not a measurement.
{"formula": "VSbS4", "space_group": "C2/m", "property": "band gap and magnetic moments under pressure", "method": {"name": "r²SCAN+rVV10, from cells of slightly less and more volume with the shape and atoms relaxed, at 0 K", "program": "dft", "known_error": "In our tests of r²SCAN on nine mostly stiff crystals without moments, the gap's dE/d ln V was on average 1.0 eV from the measured one and its dE/dP 7 meV per GPa, though a soft crystal's error per GPa can be many times that, and those tests say nothing of a magnet's slopes."}, "notes": ["Its molecules, chains or layers are only weakly bound to one another, so the modulus, and any slope per GPa, is rough.", "The slopes leave out spin–orbit coupling, which can change them.", "The remaining notes are on the crystal's structure and ground state.", "Without a U, the gap in r²SCAN+rVV10 of a compound with moments on an open d shell can be several times too narrow.", "r²SCAN+rVV10 can choose the wrong magnetic order, or give one to a crystal that really has none."], "caution": "Some of these results are doubtful; see the notes after them.", "structure": {"cell": {"a": 13.086, "b": 3.503, "c": 6.252, "beta": 117.8}, "sites": [["V", "2a", 0, 0, 0], ["Sb", "2d", 0, 0.5, 0.5], ["S", "4i", 0.1236, 0, 0.8055], ["S", "4i", 0.3832, 0, 0.7258]], "relaxed_in": "r²SCAN+rVV10", "starting_structure": "a calculated one from the Alexandria database"}, "values": {"gap_slope_with_pressure_meV_per_GPa": null, "gap_slope_with_log_volume_eV": null, "least_direct_gap_slope_with_log_volume_eV": null, "log_moment_slope_with_log_volume": 0.16, "hydrostatic_bulk_modulus_GPa": 26.9}, "ground_state": {"method": "r²SCAN+rVV10", "program": "dft", "energy_above_hull_meV_per_atom": 23, "band_gap_eV": 0.6, "band_gap_with_spin_orbit_eV": 0.6, "magnetic_order": "antiferromagnetic"}, "notes_on_the_results": {"notes": ["With 2% less and more volume (steps of 0.02 in ln V), and the shape and atoms relaxed, in the same magnetic order, the pressure changes by +0.59 and −0.48 GPa, which is a bulk modulus of 26.9 GPa. Each 1% of volume changes a by 0.65%, b by 0.12% and c by 0.07%, and the angles too.", "The r²SCAN+rVV10 gap changes by −28 meV when squeezed and by +17 meV when stretched. Those make no single slope. The squeezed side alone gives a dE/d ln V of 1.39 eV and the stretched side 0.87, and neither counts as a result.", "The least direct gap changes by −38 meV when squeezed and by +15 meV when stretched. Those make no single slope. The squeezed side alone gives a dE/d ln V of 1.92 eV and the stretched side 0.76, and neither counts as a result.", "The integral of the spin density's size, which is 0.35 μB per atom, changes by −0.34% when squeezed and by +0.30% when stretched, so d ln m/d ln V is 0.16."]}, "run_times": {"this_property": ["r²SCAN+rVV10 relaxation in a fixed cell, 11 runs (12 atoms, 180 k-points, spin-polarised): from 19 s (1 step) to 35 s (4 steps) on 16 vCPUs (AMD EPYC), summing to 5.1 min.", "r²SCAN+rVV10 single point with band energies, 3 runs (12 atoms, 180 k-points, spin-polarised): from 19 s to 20 s (both of those: bands at 68 k-points) on 16 vCPUs (AMD EPYC), summing to 59 s.", "Together these used 97 vCPU-minutes."]}}